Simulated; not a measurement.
{"formula": "Hf2ZrZn9", "space_group": "R-3m", "property": "magnetic moments under pressure", "method": {"name": "r²SCAN, from cells of slightly less and more volume with the shape and atoms relaxed, at 0 K", "program": "dft", "known_error": "In our tests of r²SCAN on three strongly magnetic metals, the net moment's fall with pressure was within 12% of the measured one in two of them, but three times too small in YFe₂, and in 29 crystals whose d ln m/d ln V was 1 or more, another meta-GGA found no magnetic order in half, and typically differed by a factor of two in the rest."}, "notes": ["The values leave out spin–orbit coupling."], "caution": "The crystal's structure or ground state is in some doubt; see the notes after the results.", "structure": {"cell": {"a": 5.168, "c": 24.39}, "sites": [["Hf", "6c", 0, 0, 0.1412], ["Zr", "3a", 0, 0, 0], ["Zn", "3b", 0, 0, 0.5], ["Zn", "6c", 0, 0, 0.3348], ["Zn", "18h", 0.163, 0.837, 0.249]], "relaxed_in": "r²SCAN", "starting_structure": "a calculated one from the Alexandria database"}, "values": {"log_moment_slope_with_log_volume": 0.66, "hydrostatic_bulk_modulus_GPa": 119}, "ground_state": {"method": "r²SCAN", "program": "dft", "energy_above_hull_meV_per_atom": 5, "magnetic_order": "ferromagnetic"}, "notes_on_the_results": {"notes": ["With 2% less and more volume (steps of 0.02 in ln V), and the shape and atoms relaxed, in the same magnetic order, the pressure changes by +2.48 and −2.27 GPa, which is a bulk modulus of 119 GPa. Each 1% of volume changes a by 0.35% and c by 0.29%.", "The integral of the spin density's size, which is 0.14 μB per atom, changes by −1.32% when squeezed and by +1.31% when stretched, so d ln m/d ln V is 0.66. The net moment changes by −0.018 and +0.017 μB per formula unit.", "The remaining notes are on the crystal's structure and ground state.", "DFT often gives a metal weak moments that the real one lacks, so this one's may not be real."]}, "run_times": {"this_property": ["r²SCAN relaxation in a fixed cell, 5 runs (12 atoms, 500 k-points, spin-polarised): from 12 s (1 step) to 79 s (4 steps) on 16 vCPUs, summing to 3.6 min."]}}